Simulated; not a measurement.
{"series": "Ions by the loss of PF3 from Ni(PF3)ₙ, in the gas", "what_changes": "the number of PF3 ligands, n", "about": "These values are gathered from the members' own records, and the series may have further members that aren't given here. A pair of members is compared in the methods that have both. The methods disagree on it if two put it in opposite orders, each by more than any stated margin, and it's otherwise too close to tell if one is within that margin. Signs are counted likewise. A percentage is null where the mean size is within the margin. Agreement between methods doesn't show that they're right.", "quantities": [{"quantity": "the threshold at 0 K of dissociative attachment, with the electron on what is lost, in eV", "methods_and_checks": ["A threshold is the least energy that an electron has to bring for the parts at rest, with no barrier or resonance calculated, and a negative one means that the step gives out energy. Single points in PySCF, in a triple-zeta basis with diffuse functions (quadruple zeta for CCSD(T)), on ωB97X-D3(BJ) structures, with a shared spin–orbit shift and, unless the value is vertical, zero-point energy. A member may never have been made. Each ion has the lowest form that any start reached. Other isomers weren't searched for, and may lie lower. Thresholds of attachment aren't checked against measurements."], "members": [{"member": "e⁻ + Ni(PF3) → Ni + PF3⁻", "note": "ωB97M-V is 0.73 eV from CCSD(T) for this value, so the main value is unsure. CCSD(T) is unsure, since its triples move it by 0.84 eV for this value. Its own record has more doubts.", "ωB97M-V": 1.5, "PBE0-D3(BJ)": 1.3, "r²SCAN-D4": 1.81, "B2GP-PLYP-D3(BJ)": 2.78, "CCSD(T)": 2.23}, {"member": "e⁻ + Ni(PF3)2 → Ni(PF3) + PF3⁻", "ωB97M-V": 1.89, "PBE0-D3(BJ)": 1.89, "r²SCAN-D4": 2.11, "B2GP-PLYP-D3(BJ)": 2.17}, {"member": "e⁻ + Ni(PF3)3 → Ni(PF3)2 + PF3⁻", "ωB97M-V": 1.82, "PBE0-D3(BJ)": 1.8, "r²SCAN-D4": 1.93, "B2GP-PLYP-D3(BJ)": 2.14}, {"member": "e⁻ + Ni(PF3)4 → Ni(PF3)3 + PF3⁻", "ωB97M-V": 1.81, "PBE0-D3(BJ)": 1.78, "r²SCAN-D4": 1.97, "B2GP-PLYP-D3(BJ)": 2.35}], "agreement": {"margin": 0.05, "all methods": {"on_each_member's_sign": {"agree": 4, "disagree": 0}, "on_each_pair's_order": {"agree": 0, "disagree": 4, "too_close_to_tell": 2}}, "PBE0-D3(BJ) against ωB97M-V": {"on_each_member's_sign": {"agree": 4, "disagree": 0}, "on_each_pair's_order": {"agree": 5, "disagree": 0, "too_close_to_tell": 1}, "mean_difference": -0.0625, "mean_absolute_difference_as_percent_of_the_mean_size": 3.6, "mean_absolute_difference_in_changes_between_members_as_percent_of_their_mean_size": 51.7}, "r²SCAN-D4 against ωB97M-V": {"on_each_member's_sign": {"agree": 4, "disagree": 0}, "on_each_pair's_order": {"agree": 5, "disagree": 0, "too_close_to_tell": 1}, "mean_difference": 0.2, "mean_absolute_difference_as_percent_of_the_mean_size": 11.4, "mean_absolute_difference_in_changes_between_members_as_percent_of_their_mean_size": 55.9}, "B2GP-PLYP-D3(BJ) against ωB97M-V": {"on_each_member's_sign": {"agree": 4, "disagree": 0}, "on_each_pair's_order": {"agree": 0, "disagree": 4, "too_close_to_tell": 2}, "mean_difference": 0.605, "mean_absolute_difference_as_percent_of_the_mean_size": 34.5, "mean_absolute_difference_in_changes_between_members_as_percent_of_their_mean_size": 272.9}}}, {"quantity": "the threshold at 0 K of dissociative ionisation, in eV", "methods_and_checks": ["A threshold is the least energy that an electron has to bring for the parts at rest, with no barrier or resonance calculated, and a negative one means that the step gives out energy. Single points in PySCF, in a triple-zeta basis with diffuse functions (quadruple zeta for CCSD(T)), on ωB97X-D3(BJ) structures, with a shared spin–orbit shift and, unless the value is vertical, zero-point energy. A member may never have been made. Each ion has the lowest form that any start reached. Other isomers weren't searched for, and may lie lower. The check that follows covers only the members that are marked as within it. On 16 measured thresholds of dissociative ionisation (of halomethanes, three hydrides and three carbonyls), ωB97M-V is off by a mean of 0.25 eV (2.1%), which passes the limit of 3% that was set beforehand, as do its trends."], "members": [{"member": "e⁻ + Ni(PF3) → Ni⁺ + PF3 + 2 e⁻", "note": "ωB97M-V is 0.74 eV from CCSD(T) for this value, so the main value is unsure. CCSD(T) is unsure, since its triples move it by 1.17 eV for this value.", "ωB97M-V": 8.64, "PBE0-D3(BJ)": 8.92, "r²SCAN-D4": 9.92, "B2GP-PLYP-D3(BJ)": 10.09, "CCSD(T)": 9.38}, {"member": "e⁻ + Ni(PF3)2 → Ni(PF3)⁺ + PF3 + 2 e⁻", "ωB97M-V": 8.55, "PBE0-D3(BJ)": 8.75, "r²SCAN-D4": 9.62, "B2GP-PLYP-D3(BJ)": 10.18}, {"member": "e⁻ + Ni(PF3)3 → Ni(PF3)2⁺ + PF3 + 2 e⁻", "note": "The double hybrid lies 0.83 eV outside the other functionals' range for this value. Either side may be wrong, as where one determinant describes a species badly.", "ωB97M-V": 8.63, "PBE0-D3(BJ)": 8.8, "r²SCAN-D4": 9.62, "B2GP-PLYP-D3(BJ)": 10.44}, {"member": "e⁻ + Ni(PF3)4 → Ni(PF3)3⁺ + PF3 + 2 e⁻", "note": "The double hybrid lies 1.34 eV outside the other functionals' range for this value. Either side may be wrong, as where one determinant describes a species badly.", "ωB97M-V": 9.22, "PBE0-D3(BJ)": 9.33, "r²SCAN-D4": 10.03, "B2GP-PLYP-D3(BJ)": 11.37}], "agreement": {"margin": 0.05, "all methods": {"on_each_member's_sign": {"agree": 4, "disagree": 0}, "on_each_pair's_order": {"agree": 3, "disagree": 2, "too_close_to_tell": 1}}, "PBE0-D3(BJ) against ωB97M-V": {"on_each_member's_sign": {"agree": 4, "disagree": 0}, "on_each_pair's_order": {"agree": 4, "disagree": 0, "too_close_to_tell": 2}, "mean_difference": 0.19, "mean_absolute_difference_as_percent_of_the_mean_size": 2.2, "mean_absolute_difference_in_changes_between_members_as_percent_of_their_mean_size": 26.7}, "r²SCAN-D4 against ωB97M-V": {"on_each_member's_sign": {"agree": 4, "disagree": 0}, "on_each_pair's_order": {"agree": 4, "disagree": 0, "too_close_to_tell": 2}, "mean_difference": 1.04, "mean_absolute_difference_as_percent_of_the_mean_size": 11.8, "mean_absolute_difference_in_changes_between_members_as_percent_of_their_mean_size": 73.8}, "B2GP-PLYP-D3(BJ) against ωB97M-V": {"on_each_member's_sign": {"agree": 4, "disagree": 0}, "on_each_pair's_order": {"agree": 4, "disagree": 1, "too_close_to_tell": 1}, "mean_difference": 1.76, "mean_absolute_difference_as_percent_of_the_mean_size": 20.1, "mean_absolute_difference_in_changes_between_members_as_percent_of_their_mean_size": 112.9}}}, {"quantity": "the threshold at 0 K of dissociative attachment, with the electron on what remains, in eV", "methods_and_checks": ["A threshold is the least energy that an electron has to bring for the parts at rest, with no barrier or resonance calculated, and a negative one means that the step gives out energy. Single points in PySCF, in a triple-zeta basis with diffuse functions (quadruple zeta for CCSD(T)), on ωB97X-D3(BJ) structures, with a shared spin–orbit shift and, unless the value is vertical, zero-point energy. A member may never have been made. Each ion has the lowest form that any start reached. Other isomers weren't searched for, and may lie lower. Thresholds of attachment aren't checked against measurements."], "members": [{"member": "e⁻ + Ni(PF3) → Ni⁻ + PF3", "note": "ωB97M-V is 0.53 eV from CCSD(T) for this value, so the main value is unsure. CCSD(T) is unsure, since its triples move it by 0.72 eV for this value. Its own record has more doubts.", "ωB97M-V": 0.08, "PBE0-D3(BJ)": 0.09, "r²SCAN-D4": 0.66, "B2GP-PLYP-D3(BJ)": 1.45, "CCSD(T)": 0.61}, {"member": "e⁻ + Ni(PF3)2 → Ni(PF3)⁻ + PF3", "ωB97M-V": 0.87, "PBE0-D3(BJ)": 0.85, "r²SCAN-D4": 0.89, "B2GP-PLYP-D3(BJ)": 0.78}, {"member": "e⁻ + Ni(PF3)3 → Ni(PF3)2⁻ + PF3", "note": "The double hybrid lies 1.53 eV outside the other functionals' range for this value. Either side may be wrong, as where one determinant describes a species badly. In the reference determinant of B2GP-PLYP-D3(BJ), Ni(PF3)2⁻ is a mixture of spins (⟨S²⟩ is 0.93, against 0.75 for a pure doublet), which makes B2GP-PLYP-D3(BJ) less sure.", "ωB97M-V": 0.62, "PBE0-D3(BJ)": 0.63, "r²SCAN-D4": 0.58, "B2GP-PLYP-D3(BJ)": 2.16}, {"member": "e⁻ + Ni(PF3)4 → Ni(PF3)3⁻ + PF3", "ωB97M-V": -0.17, "PBE0-D3(BJ)": -0.18, "r²SCAN-D4": -0.14, "B2GP-PLYP-D3(BJ)": 0.17}], "agreement": {"margin": 0.05, "all methods": {"on_each_member's_sign": {"agree": 3, "disagree": 1}, "on_each_pair's_order": {"agree": 3, "disagree": 3}}, "PBE0-D3(BJ) against ωB97M-V": {"on_each_member's_sign": {"agree": 4, "disagree": 0}, "on_each_pair's_order": {"agree": 6, "disagree": 0}, "mean_difference": -0.0025, "mean_absolute_difference_as_percent_of_the_mean_size": 2.9, "mean_absolute_difference_in_changes_between_members_as_percent_of_their_mean_size": 3.0}, "r²SCAN-D4 against ωB97M-V": {"on_each_member's_sign": {"agree": 4, "disagree": 0}, "on_each_pair's_order": {"agree": 5, "disagree": 1}, "mean_difference": 0.148, "mean_absolute_difference_as_percent_of_the_mean_size": 38.5, "mean_absolute_difference_in_changes_between_members_as_percent_of_their_mean_size": 51.1}, "B2GP-PLYP-D3(BJ) against ωB97M-V": {"on_each_member's_sign": {"agree": 3, "disagree": 1}, "on_each_pair's_order": {"agree": 4, "disagree": 2}, "mean_difference": 0.79, "mean_absolute_difference_as_percent_of_the_mean_size": 192.0, "mean_absolute_difference_in_changes_between_members_as_percent_of_their_mean_size": 161.7}}}]}